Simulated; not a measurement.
{"material": "amorphous Si₇₅Ba₂₅ oxynitride with 53% N", "family": "silicate glasses and oxynitrides", "design": {"base": "Si", "second": "Ba", "second_percent": 25, "third": null, "third_percent": 0, "fourth": null, "fourth_percent": 0, "nitrogen": 53}, "nominal_atomic_percent": {"Ba": 10.49, "N": 30.76, "O": 27.28, "Si": 31.47}, "method": "One cell of this glass, which learned potentials quenched from the melt and DFT then relaxed. One cell's values scatter about the glass's. Springs kept the hot anions from pairing. So fast a quench leaves more disorder than a real glass has, and the composition may really crystallise or unmix. VASP then calculated the cells in r²SCAN+rVV10 at one k-point, without spin. A cell counts as relaxed if no force is over 0.15 eV/Å. A learned potential proposes how the ions follow a strain or a field, and directions in which it slides are pinned. That can leave one cell's modulus a fifth too high. The moduli are Voigt's averages, an upper bound. Neighbours are counted within 1.32 times the cation's usual distance to its three nearest anions, and their means are over the cations. The mean bond length averages each kind of bond's median. The formation energy is from the elements' crystals and molecules, whose runs had their own cutoff and k-meshes, with no correction. The electrons' responses are plain r²SCAN's. The spectrum is of independent electrons on a finer mesh, with the empty bands raised by HSE06's shift. Tauc's line is fitted where α is 30,000 to 200,000 per cm, and no gap is given where it ends well below the cells' lowest transitions. The index is at 633 nm, from ε∞ in a finite field, with that spectrum's dispersion.", "check_against_measurements": {"summary": "Against measurements on dense films and bulk glasses of oxides and oxynitrides, this method's mean error, and its root-mean-square error in a change, were: density 1% low and 5% (45 cases); Young's modulus 18% low and 21% (29 cases); index 1% high and 3% (34 cases); dielectric constant κ 3% low and 37% (76 cases); Tauc gap 13% low and 23% (31 cases, and 1 with no value). Over amorphous materials of all sorts, they were 1% high and 2% for 50 bond lengths, and 1% high and 13% for 53 coordination numbers. No formation energy or thermal conductivity was compared.", "properties": {"density": {"bar": "met", "least_change_taken_as_resolved": "12%"}, "Young's modulus": {"bar": "missed, with an error in a change of 21% (23% among films), against a bar of 11% and 64% for predicting no change", "least_change_taken_as_resolved": "26%"}, "refractive index": {"bar": "missed, with an error in a change of 4.1% among films, against a bar of 3.5% and 19% for predicting no change", "least_change_taken_as_resolved": "7%"}, "dielectric constant κ": {"bar": "missed, with an error in a change of 37% (45% among films), against a bar of 15% and 90% for predicting no change", "least_change_taken_as_resolved": "57%"}, "Tauc gap": {"bar": "missed, with an error in a change of 23%, against a bar of 9% and 39% for predicting no change", "least_change_taken_as_resolved": "26%"}, "mean bond length": {"bar": "missed, with an error in a change of 2.7% among films, against a bar of 2% and 22% for predicting no change", "least_change_taken_as_resolved": "4%"}, "mean coordination number": {"bar": "missed, with an error in a change of 13% (15% among films), against a bar of 10% and 69% for predicting no change", "least_change_taken_as_resolved": "17%"}}}, "atoms_in_the_cell": {"Ba": 11, "N": 32, "O": 27, "Si": 32}, "density_g_per_cm3": 3.701, "youngs_modulus_gpa": 102.724, "mean_coordination": 4.93, "mean_bond_length_angstrom": 2.191, "formation_energy_ev_per_atom": -2.024, "static_dielectric_constant": 9.047, "refractive_index": 1.834, "tauc_gap_ev": 4.552, "bulk_modulus_gpa": 74.89, "shear_modulus_gpa": 40.398, "electronic_dielectric_constant": 3.275, "hse06_gap_between_levels_at_gamma_ev": 3.355, "failures": [], "structure_from_the_learned_potential": {"cubic_cell_side_angstrom": 11.391, "positions_angstrom": {"Ba": [[10.442, 7.925, 9.813], [9.914, 3.235, 10.325], [1.674, 5.677, 4.217], [5.21, 5.406, 3.945], [4.761, 8.817, 1.841], [8.873, 2.342, 5.427], [8.135, 11.024, 1.123], [6.11, 5.123, 8.122], [2.305, 4.833, 8.815], [5.692, 11.115, 4.916], [10.722, 9.628, 4.999]], "N": [[6.66, 6.656, 6.025], [7.362, 4.406, 0.58], [7.872, 5.111, 2.924], [2.323, 9.098, 10.889], [6.445, 2.442, 7.018], [4.051, 1.322, 6.308], [6.497, 8.456, 3.85], [5.554, 2.348, 0.987], [1.006, 0.378, 3.909], [0.818, 7.36, 1.413], [5.011, 4.582, 10.422], [0.933, 2.297, 8.816], [3.268, 1.108, 2.427], [11.291, 2.613, 3.455], [4.605, 7.392, 10.253], [1.36, 0.372, 10.901], [10.663, 0.618, 1.44], [2.827, 5.594, 0.175], [5.866, 0.29, 2.4], [0.976, 4.517, 1.472], [4.536, 9.687, 9.236], [9.968, 0.192, 10.226], [2.023, 10.151, 1.716], [5.201, 2.519, 4.126], [4.132, 11.317, 0.037], [3.48, 3.903, 2.366], [7.842, 2.351, 2.827], [8.979, 7.266, 4.376], [5.484, 6.29, 1.308], [3.372, 10.165, 4.118], [3.384, 1.024, 9.143], [9.803, 3.661, 1.316]], "O": [[1.366, 6.147, 6.812], [8.828, 9.95, 8.282], [0.124, 8.453, 7.633], [6.014, 0.511, 9.222], [8.871, 7.52, 7.218], [3.444, 7.404, 3.911], [1.989, 8.506, 5.831], [0.393, 2.184, 6.094], [8.341, 1.222, 8.335], [2.447, 2.754, 4.542], [10.536, 0.427, 7.505], [2.573, 7.765, 8.435], [11.228, 9.643, 0.241], [9.793, 0.456, 4.135], [7.946, 7.371, 1.709], [4.659, 8.61, 5.889], [7.087, 9.301, 6.409], [6.911, 2.853, 9.804], [8.948, 5.147, 5.561], [6.53, 9.33, 11.187], [4.459, 4.152, 6.314], [10.612, 5.146, 3.439], [8.943, 9.499, 2.964], [2.433, 2.897, 11.09], [0.331, 5.801, 10.468], [1.692, 0.2, 7.19], [6.937, 8.13, 8.861]], "Si": [[3.344, 8.472, 9.684], [9.441, 0.055, 8.699], [7.883, 8.769, 7.707], [2.418, 11.112, 3.126], [9.147, 5.63, 3.91], [4.595, 11.323, 9.754], [3.326, 8.694, 4.876], [6.179, 8.163, 5.465], [8.051, 8.214, 3.187], [1.453, 7.709, 7.186], [6.806, 1.779, 8.528], [1.172, 8.857, 0.883], [1.972, 1.695, 10.043], [11.049, 3.896, 2.335], [4.655, 0.889, 1.35], [0.51, 1.324, 7.506], [2.521, 10.707, 0.16], [3.585, 2.558, 3.329], [7.108, 5.934, 1.485], [4.525, 5.947, 11.318], [3.125, 0.859, 7.496], [11.132, 11.326, 0.021], [10.879, 0.92, 3.019], [2.575, 4.036, 0.979], [6.075, 3.534, 11.186], [8.263, 3.695, 1.918], [6.255, 1.96, 2.677], [1.129, 5.99, 0.509], [5.044, 2.672, 6.021], [8.321, 6.671, 5.887], [5.797, 8.658, 9.971], [1.028, 1.979, 4.576]]}}, "structure_relaxed_by_dft": {"cubic_cell_side_angstrom": 11.386, "positions_angstrom": {"Ba": [[10.433, 7.866, 9.86], [9.978, 3.243, 10.328], [1.699, 5.544, 4.337], [5.211, 5.403, 3.929], [4.761, 8.811, 1.833], [8.88, 2.366, 5.442], [8.132, 11.032, 1.126], [6.058, 5.142, 8.099], [2.336, 4.804, 8.804], [5.623, 11.118, 4.952], [10.696, 9.683, 5.158]], "N": [[6.686, 6.66, 6.017], [7.373, 4.423, 0.576], [7.897, 5.124, 2.924], [2.319, 9.121, 10.85], [6.421, 2.493, 7.014], [4.011, 1.368, 6.317], [6.51, 8.46, 3.84], [5.586, 2.327, 0.973], [0.99, 0.355, 3.9], [0.697, 7.355, 1.216], [5.019, 4.583, 10.426], [0.972, 2.282, 8.788], [3.271, 1.077, 2.426], [11.275, 2.606, 3.464], [4.601, 7.397, 10.262], [1.353, 0.404, 10.921], [10.635, 0.63, 1.449], [2.824, 5.598, 0.177], [5.871, 0.286, 2.421], [0.993, 4.504, 1.476], [4.542, 9.683, 9.214], [9.938, 0.292, 10.23], [2.005, 10.12, 1.702], [5.196, 2.509, 4.127], [4.143, 11.296, 0.041], [3.508, 3.882, 2.357], [7.847, 2.359, 2.822], [8.999, 7.279, 4.377], [5.488, 6.289, 1.309], [3.347, 10.125, 4.109], [3.394, 1.026, 9.163], [9.809, 3.67, 1.318]], "O": [[1.297, 6.135, 6.85], [8.813, 9.959, 8.312], [0.125, 8.482, 7.681], [6.024, 0.519, 9.199], [8.887, 7.531, 7.226], [3.392, 7.351, 3.905], [1.974, 8.473, 5.848], [0.39, 2.153, 6.091], [8.333, 1.234, 8.27], [2.435, 2.728, 4.52], [10.531, 0.393, 7.5], [2.583, 7.725, 8.433], [11.194, 9.681, 0.187], [9.772, 0.467, 4.17], [7.952, 7.379, 1.711], [4.651, 8.573, 5.861], [7.081, 9.311, 6.414], [6.93, 2.864, 9.791], [8.987, 5.157, 5.576], [6.537, 9.339, 11.169], [4.417, 4.187, 6.273], [10.635, 5.151, 3.437], [8.969, 9.518, 2.959], [2.447, 2.912, 11.074], [0.32, 5.661, 10.403], [1.696, 0.165, 7.2], [6.937, 8.108, 8.855]], "Si": [[3.347, 8.474, 9.666], [9.423, 0.078, 8.702], [7.882, 8.774, 7.713], [2.393, 11.076, 3.115], [9.174, 5.649, 3.907], [4.61, 11.315, 9.749], [3.297, 8.651, 4.87], [6.187, 8.162, 5.455], [8.073, 8.234, 3.184], [1.431, 7.702, 7.215], [6.801, 1.802, 8.508], [1.141, 8.864, 0.809], [1.989, 1.697, 10.044], [11.058, 3.887, 2.339], [4.672, 0.877, 1.351], [0.516, 1.291, 7.503], [2.518, 10.715, 0.157], [3.584, 2.536, 3.319], [7.117, 5.938, 1.494], [4.525, 5.947, 11.314], [3.106, 0.89, 7.518], [11.111, 11.362, 0.017], [10.85, 0.906, 3.032], [2.59, 4.037, 0.982], [6.093, 3.538, 11.177], [8.273, 3.705, 1.918], [6.265, 1.958, 2.684], [1.106, 5.939, 0.453], [5.022, 2.698, 6.011], [8.346, 6.682, 5.886], [5.797, 8.652, 9.958], [1.018, 1.95, 4.569]]}}, "run_times": ["melt and quench on the learned potential PET-MAD-S 1.6 (with VASP's single points, to correct its pressure), 6 runs (97 to 102 atoms): 7,676 to 8,252 s each on 4 vCPUs (AMD EPYC).", "r²SCAN+rVV10 relaxation in VASP, 6 runs (97 to 102 atoms): 496 to 1,574 s each on 16 vCPUs (AMD EPYC, Intel Xeon).", "r²SCAN response to a field in VASP, 4 runs (98 to 102 atoms): 868 to 1,337 s each on 16 vCPUs (AMD EPYC, Intel Xeon).", "r²SCAN+rVV10 force constants in VASP, 4 runs (98 to 102 atoms): 473 to 719 s each on 16 vCPUs (AMD EPYC, Intel Xeon).", "r²SCAN+rVV10 elastic constants in VASP, 6 runs (97 to 102 atoms): 688 to 1,745 s each on 16 vCPUs (AMD EPYC, Intel Xeon).", "HSE06 levels in VASP, 4 runs (98 to 102 atoms): 181 to 279 s each on 16 vCPUs (AMD EPYC, Intel Xeon).", "r²SCAN optical spectrum in VASP, 4 runs (98 to 102 atoms): 678 to 1,194 s each on 16 vCPUs (AMD EPYC, Intel Xeon)."]}